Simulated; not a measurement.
{"formula": "CoAl", "space_group": "Pm-3m", "property": "Raman spectrum", "method": {"name": "harmonic modes at Γ, from force constants by displacements in r²SCAN", "program": "The DFT code, with our own scripts for the modes and their symmetries", "known_error": "In our tests on 8 metals, half of 23 measured Raman lines were met within 2.1%, but three were 13 to 15% off."}, "notes": ["The magnetic order has less symmetry than the atoms, and the modes are averaged over its domains, so any splitting that it causes is left out.", "Scattering by magnons is left out.", "The k-points can move a metal's low modes far: in our tests a denser mesh raised one by half in one metal, and made a large imaginary one real in another.", "The remaining notes are on the crystal's structure and ground state.", "r²SCAN can give a metal moments that are too large, or that the real one lacks, and can choose the wrong order."], "caution": "The crystal's structure or ground state is in some doubt; see the notes after the results.", "values": {"lines_allowed_by_symmetry": 0, "strongest_line_cm-1": null, "strongest_line_percent_of_area": null, "strongest_line_efficiency_1e-9_per_cm_per_sr": 0, "total_efficiency_1e-9_per_cm_per_sr": 0, "lines": [], "optical_modes_by_where_symmetry_allows_them": {"infrared": "T1u"}}, "structure": {"cell": {"a": 2.834}, "sites": [["Co", "1a", 0, 0, 0], ["Al", "1b", 0.5, 0.5, 0.5]], "relaxed_in": "r²SCAN", "starting_structure": "a calculated one from the Materials Project"}, "ground_state": {"method": "r²SCAN", "program": "dft", "energy_above_hull_meV_per_atom": 0, "magnetic_order": "antiferromagnetic"}, "notes_on_the_results": {"notes": ["There is no first-order Raman line. Weaker scattering by pairs of phonons isn't calculated.", "A separate calculation of its harmonic spectrum, by frozen waves, found no imaginary mode at its own wavevectors.", "The remaining notes are on the crystal's structure and ground state.", "In its magnetic order, a distortion strains the crystal by up to 1.7%, which is averaged out in the structure that is given."]}, "run_times": {"this_property": ["r²SCAN finite-difference Γ-point phonons with their ground state (4 atoms, 4,320 k-points, spin-polarised): 62 s on 16 vCPUs (AMD EPYC)."]}}